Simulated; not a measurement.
{"formula": "Al2GeO4F2", "space_group": "Pnma", "property": "point defect", "of": {"defect": "Cr on Al's site"}, "method": {"name": "HSE06 supercell at one k-point, with the atoms held where r²SCAN left them after a search in PBEsol, and corrected for its size", "program": "VASP 6.6.1, with our DFT code for the band gap and the permittivities, and pydefect 0.10.1 for the correction", "known_error": "Twelve levels of V to Ni in five semiconductors, none an oxide or halide, lay 0.2 eV too near the valence band on average and up to 0.75."}, "notes": ["Charges from +3 to −1 were calculated, in a supercell of 72 atoms whose images lie 9.5 Å apart. There, at one mean-value k-point, away from Γ, VASP relaxed 27 defect structures with PBEsol, and then, with r²SCAN, the best at each charge that the defect held. A relaxation stops, often at its first step in the second functional, once it is predicted to gain under 4 meV more in the first or 8 meV in the second, and that gain is counted. One that runs out of steps may have up to 50 meV left. The size correction (after Kumagai and Oba) uses a static permittivity of 6.6 to 7.0 by axis.", "VASP then ran HSE06 on five of the defect's structures and on the perfect cell, with the atoms held. Those are the states that were stable in r²SCAN or might become so, with any other spin that lay lowest in PBEsol but that neither of the two could hold, and the hybrid hasn't tested any other charge. The valence-band top is the perfect cell's highest level, moved by r²SCAN's step from its k-point to the true top, and the gap of 6.5 eV is HSE06's by our DFT code.", "Only the nearest neighbours are listed, so longer bonds may be left out.", "The remaining notes are on the crystal's structure and ground state.", "The gap in r²SCAN is typically 20 to 30% too narrow, by our tests."], "caution": "Some of these results are doubtful; see the notes after them.", "values": {"host_band_gap_eV": 6.47, "stable_charges": [1, 0, -1], "transition_levels": [{"charges": "+1/0", "above_valence_band_eV": 1.16, "below_conduction_band_eV": 5.3}, {"charges": "0/-1", "above_valence_band_eV": 6.07, "below_conduction_band_eV": 0.39}]}, "structure": {"cell": {"a": 8.988, "b": 8.529, "c": 4.758}, "sites": [["Al", "8d", 0.131, 0.082, 0.093], ["Ge", "4c", 0.4399, 0.25, 0.9003], ["O", "4c", 0.0345, 0.25, 0.2786], ["O", "4c", 0.2462, 0.25, 0.9563], ["O", "8d", 0.0088, 0.5838, 0.2063], ["F", "8d", 0.249, 0.5534, 0.8959]], "relaxed_in": "r²SCAN", "starting_structure": "a measured one from the Crystallography Open Database"}, "ground_state": {"method": "r²SCAN", "program": "our DFT code", "energy_above_hull_meV_per_atom": 0, "magnetic_order": "none"}, "notes_on_the_results": {"notes": ["As the Fermi level rises through the gap, the defect's charge goes from +1 to 0, then −1. (+1/0) lies 1.16 eV above the valence-band top and 5.30 eV below the conduction-band bottom. (0/−1) lies 6.07 eV above the valence-band top and 0.39 eV below the conduction-band bottom.", "Counting from the valence-band top, the study from r²SCAN's energies, in the same gap, has (+2/+1) at 0.16 eV; (+1/0) at 1.64 eV; (0/−1) at 6.37 eV.", "At a charge of +1, with two unpaired electrons and 93% of the atoms' spin on one Cr, it has 4 O at 1.83 to 1.92 Å and 2 F at 1.88 Å, where Al had 2 F at 1.82 Å and 4 O at 1.87 to 1.90 Å. At a charge of 0, with three unpaired electrons and 98% of the atoms' spin on one Cr, it has 2 F at 1.92 Å and 4 O at 1.95 Å, where Al had 2 F at 1.82 Å and 4 O at 1.87 to 1.90 Å. At a charge of −1, with four unpaired electrons and 97% of the atoms' spin on one Cr, it has 2 F at 1.98 to 2.08 Å and 4 O at 1.99 to 2.13 Å, where Al had 2 F at 1.82 Å and 4 O at 1.87 to 1.90 Å.", "In HSE06 some of the charge is in a band at a charge of +3, so that state is left out.", "At a charge of +3 at least one starting structure didn't settle, or rearranged the whole cell, and is left out. Where Cr has a partly filled d or f shell, its levels are less sure, since its structures and spins come from semilocal functionals, and a hybrid too can misplace such a shell.", "In the study in r²SCAN, the last electron at a charge of −1 is bound hardly more deeply, if at all, than one that traps itself in the perfect crystal, which gains 0.31 eV with its self-interaction avoided. So it may belong or pass to the host, and that charge may not be stable. HSE06 often makes so wide a gap too narrow, by a few tenths of an eV or, in the widest, by over 2 eV, so levels may lie further from one edge or both than is given, and one just inside the true gap may be missed."]}, "run_times": {"this_property": ["Our DFT code, r²SCAN single point (36 atoms, 24 k-points): 13 s on 4 vCPUs (AMD EPYC).", "Our DFT code, HSE06 single point (36 atoms, 16 k-points): 64 s on 16 vCPUs (AMD EPYC).", "Our DFT code, r²SCAN single point with band energies (36 atoms, 54 k-points, bands at 4 k-points): 11 s on 16 vCPUs (AMD EPYC).", "Our DFT code, r²SCAN DFPT Γ-point phonons, permittivity and Born charges with their ground state (36 atoms, 24 k-points, further k-points of its own for the field's response): 81 s on 16 vCPUs (AMD EPYC).", "pydefect, finite-size charge corrections, 31 runs: 2 s each on 4 vCPUs (AMD EPYC), summing to 62 s.", "Its runs, timed or not, include those on the perfect crystal, and the semilocal search for the defect's structures."]}}